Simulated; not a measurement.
{"material": "amorphous SiO₂/largely crystalline HfO₂ with an oxide layer of 75% Gd and 25% Ra", "family": "dipole layers between amorphous silica and largely crystalline hafnia", "design": {"dopant": "Gd", "codopant": "Ra", "share": 25}, "added_cations_1e14_per_cm2": {"Gd": 5.44, "Ra": 1.81}, "method": "Learned potentials made this structure. NEP89 quenched the two films, and PET-MAD relaxed them, and then, with every mass set to 25 u, melted the middle of the stack at 5000 K, held it at 3200 K for 4.5 ps, cooled it to 1400 K in 9 ps and then to 100 K, and relaxed it. r²SCAN in VASP at 420 eV (PAW, Γ point, dipole correction) then relaxed it for up to 12 steps, towards 0.12 eV/Å. Atoms tagged 0 stayed where the potentials put them, and those tagged 2 moved as one body. A threshold shift is the vacuum step of a blank, which is the same stack with a layer of HfO₂, less this stack's. The learned potential is poor for open 4f shells, so it melted Y in place of Gd, and only the DFT relaxation tells the two apart. There Gd is trivalent, with its 4f electrons held in the core, so their levels are left out of the gap. Our DFT code has no PAW file of Eu, Gd or Yb with 4f in the core, so VASP calculated these cells. The undoped ones are our DFT code's.", "check_against_measurements": "This method missed its check: for six elements, differences between mean shifts were 0.32 V off, where 0.25 was allowed and predicting no change gives 0.44. That supports a large change's direction, and not its size. The other quantities are unchecked. Measured with Gd alone, in other stacks: about −0.35 V from a cap of unknown dose, though +0.11 V without the gate's silicon overlayer (Caraveo-Frescas et al., Applied Physics Letters, 2012). No measured shift was compared for Ra.", "limits": "There is no silicon channel, gate metal or fixed charge, and the layer was put at the interface by hand. The potentials have no explicit long-range electrostatics. PET-MAD's energies favour large dipoles more than r²SCAN's do, so it probably exaggerates differences between layers. The slab's free faces can set its gap. The melt's height is fixed by an assumed volume for each oxide, which the added thickness mostly repeats.", "note": "This is one small glass. Its step scatters from glass to glass by 0.6 to 1.2 V, depending on the layer, so only the mean of many is a prediction. A state's shares are of its weight inside VASP's PAW spheres, and another division would give other shares.", "zero_of_the_shifts": "The blank only adds HfO₂ to HfO₂, which should shift nothing, yet its vacuum step lies 0.26 ± 0.05 V from that of the stack with no layer, for an unknown cause. So the zero of these shifts is unsure by about that much, and those from the blank were mostly more negative than the measured ones.", "threshold_shift_of_all_cells_V": {"mean": -0.665, "standard_error": 0.073, "cells": 128, "mean_from_the_stack_with_no_layer": -0.4}, "r2SCAN": {"vacuum_step_hafnia_less_silica_eV": -1.584, "slab_gap_eV": 3.803, "highest_filled_state_shares": {"O": 0.96, "Si": 0.01, "Hf": 0.01, "Ra": 0.0, "Gd": 0.02}, "lowest_empty_state_shares": {"O": 0.2, "Si": 0.0, "Hf": 0.8, "Ra": 0.0, "Gd": 0.0}, "threshold_shift_V": 0.294, "largest_force_left_eV_per_angstrom": 0.138, "dopants": {"Gd": {"effective_coordination_number": 4.64, "oxygen_bond_angstrom": 2.262, "share_of_its_oxygens_on_Si": 0.55, "share_of_its_oxygens_on_Hf": 0.41}, "Ra": {"effective_coordination_number": 7.08, "oxygen_bond_angstrom": 2.829, "share_of_its_oxygens_on_Si": 0.36, "share_of_its_oxygens_on_Hf": 0.79}}, "Si_O_Si_bridges": 42, "oxygens_on_one_Si": 12, "O_O_bonds": 0}, "structure_from_the_learned_potentials": {"cell_angstrom": [10.5, 10.5, 30.0], "elements": "O Si O Si O O O Si Si Si Si O O O O O O O Si O O O O O O O O Si Si O O O Si Si Si Si O O O O O Si O Si Si O O Si O O O Si Si Si O O Si O O O O O O O O O O Si Si O O Si O O O Hf Hf O O O O Hf Hf O O Hf O O O Hf Hf O Hf O O O O O O Hf Hf Hf O Hf Hf O O O O O O O O O Hf Hf Hf O O O O Hf Hf O O O Hf O O Hf O Hf Hf O Hf O O O O Hf O O O O O O O O Ra O O Ra Gd Gd Gd O O Gd O Gd O O Gd", "tags": "0001110010001000011100110010001011000011000011100001111111001111101111101221112211222212211111211122221112111111111222212222221111212121221222221111111111111111111", "positions_angstrom": [[5.39, 8.342, 6.026], [2.246, 3.444, 6.11], [2.34, 6.485, 8.094], [3.779, 7.673, 11.03], [9.204, 5.218, 10.92], [9.487, 7.3, 15.074], [1.194, 2.421, 5.392], [0.856, 8.887, 6.608], [7.852, 4.499, 10.311], [4.861, 2.137, 6.724], [2.404, 6.354, 6.465], [0.125, 1.775, 7.717], [9.47, 9.343, 13.348], [1.341, 10.381, 6.171], [5.27, 7.155, 8.341], [6.27, 3.005, 6.736], [5.158, 4.375, 8.585], [3.324, 3.566, 10.185], [1.02, 1.53, 11.681], [0.716, 5.11, 15.659], [3.773, 2.955, 5.817], [7.704, 4.504, 8.62], [9.874, 1.262, 11.952], [0.94, 6.46, 13.558], [3.962, 6.274, 6.096], [1.108, 8.76, 8.206], [2.412, 8.151, 10.322], [6.443, 4.4, 7.589], [5.823, 9.786, 6.64], [7.312, 9.922, 6.051], [6.711, 1.668, 12.622], [1.628, 7.661, 5.87], [8.147, 4.085, 15.142], [6.981, 1.796, 11.063], [0.986, 2.712, 8.697], [5.941, 8.342, 9.197], [6.418, 5.698, 6.597], [5.719, 9.681, 8.268], [3.892, 7.714, 12.637], [1.239, 10.346, 12.093], [4.353, 1.982, 8.275], [0.433, 1.247, 6.214], [5.031, 0.62, 6.166], [8.786, 10.09, 6.603], [10.084, 10.136, 12.049], [5.098, 8.467, 10.556], [3.9, 6.118, 10.584], [1.553, 7.498, 9.107], [9.752, 8.802, 6.34], [9.444, 0.815, 5.752], [1.853, 4.984, 5.775], [3.156, 4.81, 11.167], [0.193, 5.181, 10.328], [10.292, 5.949, 14.543], [9.576, 9.435, 10.677], [1.676, 2.523, 12.747], [8.468, 8.401, 14.257], [5.581, 2.336, 10.444], [0.121, 3.906, 9.344], [8.699, 10.322, 8.219], [7.519, 8.342, 9.539], [7.391, 0.359, 10.428], [6.668, 5.184, 11.174], [0.322, 6.644, 9.654], [1.317, 1.804, 10.072], [2.088, 3.343, 7.709], [1.527, 5.029, 11.302], [8.322, 9.771, 9.693], [4.635, 3.073, 9.402], [8.052, 2.925, 10.646], [7.312, 7.548, 13.578], [5.295, 6.881, 6.74], [3.754, 6.719, 20.325], [7.777, 0.6, 24.604], [7.449, 9.35, 22.79], [5.748, 5.698, 20.267], [5.353, 1.392, 19.319], [0.798, 7.368, 20.914], [10.218, 0.604, 24.553], [4.92, 9.356, 22.594], [2.2, 4.739, 18.12], [1.908, 9.295, 17.904], [1.086, 4.099, 23.079], [2.526, 4.098, 24.606], [4.967, 7.604, 24.552], [8.923, 5.85, 24.179], [9.15, 4.053, 20.638], [7.777, 4.099, 24.608], [2.2, 2.349, 22.791], [8.087, 2.436, 20.68], [7.301, 9.459, 20.161], [3.71, 2.906, 15.148], [9.349, 6.053, 20.628], [2.305, 9.272, 19.948], [2.527, 0.598, 24.605], [1.037, 0.8, 20.887], [10.4, 5.94, 18.896], [2.188, 0.862, 18.027], [7.449, 2.351, 22.792], [3.671, 5.849, 24.18], [3.672, 9.348, 24.179], [6.336, 4.101, 23.08], [7.61, 6.068, 19.726], [0.227, 4.522, 17.54], [1.95, 5.972, 19.778], [2.199, 9.35, 22.791], [5.178, 7.998, 16.622], [6.073, 7.785, 20.942], [7.189, 2.218, 18.931], [1.536, 4.184, 20.722], [0.261, 2.736, 18.344], [0.023, 9.34, 18.382], [3.381, 6.14, 14.98], [2.336, 7.335, 18.075], [1.777, 2.28, 19.711], [1.086, 0.6, 23.08], [8.923, 2.35, 24.181], [10.218, 4.105, 24.55], [10.172, 2.357, 22.595], [8.932, 0.361, 20.276], [7.778, 7.599, 24.605], [1.087, 7.6, 23.077], [8.922, 9.349, 24.18], [2.527, 7.598, 24.603], [10.171, 9.359, 22.594], [10.17, 5.858, 22.594], [4.012, 8.697, 20.774], [5.139, 0.285, 14.981], [6.523, 0.752, 20.994], [6.024, 9.702, 16.406], [2.199, 5.848, 22.791], [0.046, 9.469, 20.411], [6.336, 7.6, 23.079], [3.746, 2.398, 19.706], [6.336, 0.599, 23.079], [2.34, 9.473, 15.91], [7.45, 5.849, 22.793], [10.218, 7.605, 24.55], [5.397, 5.48, 18.378], [3.672, 2.349, 24.181], [4.922, 2.355, 22.597], [4.967, 4.104, 24.552], [4.968, 0.601, 24.551], [4.92, 5.858, 22.596], [6.654, 4.63, 14.666], [8.786, 4.493, 16.636], [7.938, 2.484, 15.211], [8.871, 8.199, 20.451], [7.63, 6.837, 17.28], [9.208, 4.815, 14.092], [7.838, 9.32, 15.478], [9.059, 0.963, 17.159], [5.871, 6.027, 12.926], [3.332, 1.042, 16.104], [5.855, 2.334, 14.333], [7.277, 9.556, 18.184], [5.044, 9.836, 19.629], [2.475, 7.896, 14.219], [5.139, 0.818, 17.426], [3.834, 6.16, 17.053], [6.397, 3.921, 20.987], [3.909, 4.604, 12.596], [2.366, 4.21, 14.055]]}, "structure_after_r2SCAN": {"cell_angstrom": [10.5, 10.5, 30.0], "elements": "O Si O Si O O O Si Si Si Si O O O O O O O Si O O O O O O O O Si Si O O O Si Si Si Si O O O O O Si O Si Si O O Si O O O Si Si Si O O Si O O O O O O O O O O Si Si O O Si O O O Hf Hf O O O O Hf Hf O O Hf O O O Hf Hf O Hf O O O O O O Hf Hf Hf O Hf Hf O O O O O O O O O Hf Hf Hf O O O O Hf Hf O O O Hf O O Hf O Hf Hf O Hf O O O O Hf O O O O O O O O Ra O O Ra Gd Gd Gd O O Gd O Gd O O Gd", "tags": "0001110010001000011100110010001011000011000011100001111111001111101111101221112211222212211111211122221112111111111222212222221111212121221222221111111111111111111", "positions_angstrom": [[5.39, 8.342, 6.026], [2.246, 3.444, 6.11], [2.34, 6.485, 8.094], [3.711, 7.8, 11.069], [9.16, 5.171, 10.916], [8.922, 7.516, 14.966], [1.194, 2.421, 5.392], [0.856, 8.887, 6.608], [7.794, 4.478, 10.305], [4.861, 2.137, 6.724], [2.404, 6.354, 6.465], [0.125, 1.775, 7.717], [9.206, 9.603, 13.36], [1.341, 10.381, 6.171], [5.27, 7.155, 8.341], [6.27, 3.005, 6.736], [5.158, 4.375, 8.585], [3.253, 3.667, 10.098], [1.002, 1.503, 11.668], [0.101, 5.313, 15.407], [3.773, 2.955, 5.817], [7.704, 4.504, 8.62], [9.842, 1.359, 11.862], [0.254, 6.723, 13.257], [3.962, 6.274, 6.096], [1.108, 8.76, 8.206], [2.404, 8.231, 10.264], [6.443, 4.4, 7.589], [5.823, 9.786, 6.64], [7.312, 9.922, 6.051], [6.547, 1.608, 12.634], [1.628, 7.661, 5.87], [7.502, 4.382, 14.99], [6.85, 1.776, 11.094], [0.986, 2.712, 8.697], [5.941, 8.342, 9.197], [6.418, 5.698, 6.597], [5.719, 9.681, 8.268], [3.683, 7.991, 12.64], [1.091, 10.297, 12.15], [4.353, 1.982, 8.275], [0.433, 1.247, 6.214], [5.031, 0.62, 6.166], [8.786, 10.09, 6.603], [9.914, 10.236, 12.046], [5.108, 8.432, 10.572], [3.847, 6.185, 10.79], [1.553, 7.498, 9.107], [9.752, 8.802, 6.34], [9.444, 0.815, 5.752], [1.853, 4.984, 5.775], [3.124, 4.794, 11.211], [0.154, 5.163, 10.36], [9.682, 6.187, 14.313], [9.496, 9.487, 10.682], [1.667, 2.412, 12.791], [8.042, 8.688, 14.105], [5.43, 2.364, 10.516], [0.121, 3.906, 9.344], [8.699, 10.322, 8.219], [7.514, 8.34, 9.52], [7.288, 0.371, 10.386], [6.592, 5.189, 11.098], [0.362, 6.626, 9.713], [1.344, 1.794, 10.073], [2.088, 3.343, 7.709], [1.478, 4.991, 11.395], [8.26, 9.797, 9.68], [4.583, 3.097, 9.392], [7.922, 2.9, 10.642], [7.063, 7.89, 13.15], [5.295, 6.881, 6.74], [3.03, 7.042, 20.028], [7.062, 0.921, 24.279], [6.734, 9.671, 22.466], [5.022, 6.028, 19.975], [4.614, 1.647, 18.965], [0.087, 7.706, 20.622], [9.503, 0.926, 24.228], [4.205, 9.677, 22.27], [1.501, 5.033, 17.905], [1.209, 9.603, 17.59], [0.372, 4.421, 22.755], [1.811, 4.42, 24.281], [4.252, 7.925, 24.228], [8.208, 6.171, 23.855], [8.388, 4.365, 20.33], [7.062, 4.421, 24.284], [1.485, 2.671, 22.467], [7.302, 2.766, 20.341], [6.573, 9.77, 19.841], [3.108, 3.376, 15.172], [8.602, 6.363, 20.32], [1.595, 9.588, 19.627], [1.812, 0.92, 24.281], [0.321, 1.096, 20.586], [9.685, 6.229, 18.632], [1.456, 1.156, 17.701], [6.734, 2.672, 22.468], [2.956, 6.17, 23.856], [2.957, 9.669, 23.855], [5.622, 4.422, 22.756], [6.872, 6.394, 19.459], [-0.435, 4.8, 17.311], [1.226, 6.303, 19.506], [1.484, 9.671, 22.466], [4.445, 8.364, 16.249], [5.347, 8.101, 20.651], [6.403, 2.538, 18.61], [0.81, 4.489, 20.452], [-0.448, 3.028, 18.107], [-0.67, 9.667, 18.071], [2.64, 6.453, 14.655], [1.593, 7.629, 17.806], [1.064, 2.567, 19.419], [0.371, 0.921, 22.756], [8.208, 2.671, 23.856], [9.503, 4.426, 24.225], [9.457, 2.678, 22.271], [8.191, 0.664, 19.939], [7.063, 7.921, 24.28], [0.372, 7.921, 22.753], [8.207, 9.671, 23.855], [1.812, 7.919, 24.279], [9.456, 9.68, 22.269], [9.455, 6.18, 22.27], [3.271, 9.011, 20.479], [4.482, 0.677, 14.644], [5.784, 1.071, 20.679], [5.346, 10.022, 16.054], [1.484, 6.17, 22.466], [-0.693, 9.783, 20.077], [5.621, 7.921, 22.755], [3.024, 2.624, 19.439], [5.621, 0.92, 22.754], [1.626, 9.716, 15.593], [6.734, 6.17, 22.469], [9.503, 7.926, 24.226], [4.682, 5.813, 18.107], [2.957, 2.67, 23.857], [4.207, 2.677, 22.272], [4.252, 4.425, 24.228], [4.253, 0.922, 24.227], [4.205, 6.18, 22.271], [6.077, 5.101, 14.591], [8.176, 4.756, 16.447], [7.158, 2.817, 15.002], [8.148, 8.518, 20.142], [6.897, 7.092, 16.994], [8.564, 5.059, 13.89], [7.223, 9.559, 15.222], [8.355, 1.265, 16.941], [5.704, 6.29, 12.706], [2.616, 1.367, 15.732], [5.177, 2.695, 13.886], [6.508, 9.879, 17.882], [4.33, 10.12, 19.36], [1.832, 8.285, 13.834], [4.346, 1.001, 17.123], [3.102, 6.44, 16.75], [5.674, 4.246, 20.687], [3.825, 4.446, 12.626], [1.856, 4.529, 13.891]]}, "run_times": ["melt and quench of 2 cells with the learned potential PET-MAD, 64 runs (163 atoms): 2,218 to 5,334 s each on 4 vCPUs (AMD EPYC, Intel Xeon).", "r²SCAN relaxation in VASP, 128 runs (163 atoms): 1,166 to 4,806 s each on 16 vCPUs (AMD EPYC, Intel Xeon).", "HSE06 single point in VASP, 4 runs (163 atoms): 1,309 to 2,585 s each on 16 vCPUs (AMD EPYC, Intel Xeon)."]}